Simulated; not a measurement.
{"formula": "Y8Ni", "space_group": "P-62m", "property": "relaxed structure and formation energy", "method": {"name": "r²SCAN", "program": "dft", "known_error": "On alloys and other crystals with few anions or none in our tests, it missed measured formation enthalpies by 0.05 eV per atom and volumes by 1.5% on average. Its competing phases and elements may have used any of our builds. Put on one zero, their energies agreed within 0.13 meV per atom in nine of ten, but about one magnetic run in fifty ended in another state."}, "notes": ["A learned potential took the relaxation's first steps, and DFT finished it. No distortion of lower symmetry was looked for, except any that an order of spins or orbitals brings, so the crystal may be unstable against one.", "The hull is built from a list of measured and predicted phases of these elements, in the same method. Most of those were relaxed by a learned potential and then loosely by DFT, which in a few left the potential's cell as it was.", "In our tests the cohesive energies of 22 transition metals missed by 0.4 eV per atom on average, and a compound carries its elements' errors in proportion.", "The states at the Fermi level are averaged over about 0.1 eV.", "A label such as Y1 counts that element's sites, in the structure's order.", "The formation energy is relative to hcp Y (ferromagnetic in r²SCAN, unlike the real metal; the moments lower that metal by about 40 meV per Y atom) and ferromagnetic fcc Ni.", "Our list of phases has no other structure of this formula, so none was compared."], "caution": "Some of these results are doubtful; see the notes after them.", "values": {"formation_energy_eV_per_atom": -0.056, "energy_above_hull_meV_per_atom": 35, "cohesive_energy_eV_per_atom": 4.24, "band_gap_eV": 0.0, "states_at_fermi_level_per_eV_per_atom": 1.14, "unenhanced_sommerfeld_coefficient_mJ_per_K2_per_mol_of_atoms": 2.68, "density_g_per_cm3": 4.73, "volume_Å3_per_atom": 30.02, "magnetic_order": "antiferromagnetic", "kind_of_order_is_decided_in_this_method": false, "net_moment_μB_per_formula_unit": 0.0, "dimensions_of_bonding": 3, "is_polar": false, "nearest_neighbours_Å": {"Y–Ni": 2.83, "Y–Y": 3.39}, "neighbours": {"Y1": "11 Y (6 at 3.39, 3 at 3.63 and 2 at 3.64 Å)", "Y2": "2 Ni at 2.83 Å (80° apart) and 12 Y at 3.63 to 3.92 Å", "Y3": "12 Y (4 at 3.39, 6 at 3.64 and 2 at 3.92 Å) and 1 Ni at 3.62 Å", "Ni": "9 Y (6 at 2.83 and 3 at 3.62 Å)"}, "shortest_distances_of_other_pairs_Å": {"Ni–Ni": 3.64}, "lowest_mixture_of_other_formulas": [{"formula": "Y", "share_of_atoms": 0.556}, {"formula": "Y3Ni", "space_group": "Pnma", "share_of_atoms": 0.444, "formation_energy_eV_per_atom": -0.206, "structure_is_from": "the Materials Project"}], "energy_above_that_mixture_meV_per_atom": 35}, "structure": {"cell": {"a": 9.255, "c": 3.643}, "sites": [["Y", "2c", "1/3", "2/3", 0], ["Y", "3f", 0.2343, 0, 0], ["Y", "3g", 0.6094, 0, 0.5], ["Ni", "1b", 0, 0, 0.5]], "relaxed_in": "r²SCAN", "before_relaxation": {"source": "a calculated one from the Open Quantum Materials Database", "space_group": "P-62m", "cell": {"a": 9.158, "c": 3.659}, "sites": [["Y", "2c", "1/3", "2/3", 0], ["Y", "3f", 0.238, 0, 0], ["Y", "3g", 0.6121, 0, 0.5], ["Ni", "1b", 0, 0, 0.5]]}}, "notes_on_the_results": {"notes": ["The relaxed crystal is itself among the listed phases, one from OQMD.", "The magnetic order is undecided, since the lowest states are too close to rank with confidence. DFT often gives a metal weak moments that the real one lacks, so this one's may not be real.", "In its magnetic order, a distortion strains the crystal by up to 0.3% and shifts atoms by up to 0.03 Å, which is averaged out in the structure that is given."]}, "run_times": {"relaxation_and_ground_state": ["The learned potential PET-OMat, first guess at the structure, which DFT may not use (9 atoms): 12 s on 4 vCPUs (AMD EPYC).", "r²SCAN single point, 13 runs: from 12 s (9 atoms, 160 k-points, light settings) to 1.9 min (18 atoms, 80 k-points, spin-polarised, light settings) on 4 vCPUs (AMD EPYC), summing to 9.7 min.", "r²SCAN single point, 7 runs (spin-polarised): from 25 s (9 atoms, 160 k-points, light settings) to 2.4 min (18 atoms, 252 k-points) on 16 vCPUs (AMD EPYC), summing to 7.9 min.", "r²SCAN relaxation, 3 runs (spin-polarised): from 33 s (9 atoms, 160 k-points, 4 steps) to 1.9 min (18 atoms, 80 k-points, 5 steps) on 16 vCPUs (AMD EPYC), summing to 3.1 min.", "r²SCAN single point with band energies (18 atoms, 252 k-points, bands at 114 k-points, spin-polarised): 3.0 min on 16 vCPUs (AMD EPYC).", "Together these used 4.4 vCPU-hours."]}}